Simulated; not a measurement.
{"material": "amorphous Fe₇₆B₁₆Y₈", "nominal_atomic_percent": {"B": 16.0, "Fe": 76.0, "Y": 8.0}, "how_its_cells_were_made": "The learned potential PET-OMat-S 1.0 cooled 4 melts of about 100 atoms (starting temperature 2600 to 3900 K) at 70 to 110 K/ps, with its pressure corrected to DFT's, to 45% of their starting temperature, and then to 300 K in a few ps. VASP, in r²SCAN at one k-point, with collinear spin from a ferromagnetic start, then relaxed each glass's atoms and volume at 0 K. So fast a quench leaves more disorder than a real glass has, and the composition may really crystallise or unmix.", "cell": "Number 2 of 4. One cell's values scatter about the glass's.", "atoms_in_the_cell": {"B": 16, "Fe": 76, "Y": 8}, "structure": {"method": "A learned potential's quench, relaxed in r²SCAN by VASP.", "cubic_cell_side_angstrom": 10.686, "positions_angstrom": {"B": [[7.99, 0.47, 5.23], [4.53, 7.53, 4.26], [0.79, 8.01, 5.46], [3.44, 7.79, 8.18], [1.27, 2.48, 7.77], [0.58, 7.07, 9.02], [8.26, 10.0, 2.37], [8.48, 6.01, 8.28], [6.28, 7.58, 0.46], [3.18, 10.26, 4.09], [6.33, 4.77, 2.34], [3.73, 5.6, 10.58], [3.55, 4.89, 5.85], [4.52, 1.96, 1.61], [3.41, 7.41, 2.84], [10.61, 5.24, 4.88]], "Fe": [[10.28, 6.27, 7.22], [10.2, 3.27, 4.05], [8.63, 3.96, 7.72], [9.97, 5.39, 2.65], [0.06, 7.3, 0.53], [2.48, 3.13, 6.3], [5.86, 5.11, 4.47], [0.1, 3.92, 6.56], [8.42, 1.07, 1.23], [5.78, 5.54, 0.52], [10.05, 1.99, 8.05], [6.81, 3.32, 6.11], [7.1, 7.25, 9.29], [2.65, 8.25, 4.57], [10.04, 2.73, 1.65], [5.94, 1.2, 5.67], [1.53, 8.02, 7.47], [5.6, 9.43, 10.24], [0.68, 9.21, 9.64], [3.11, 1.54, 8.32], [4.42, 3.88, 2.53], [9.39, 0.08, 9.5], [4.69, 9.55, 5.34], [10.09, 10.07, 1.15], [4.68, 1.57, 10.12], [4.75, 6.99, 9.47], [8.34, 8.96, 4.35], [6.94, 9.72, 6.22], [5.36, 6.65, 2.56], [7.47, 4.8, 9.74], [9.65, 7.07, 4.88], [5.31, 0.3, 7.93], [3.24, 9.66, 9.57], [3.49, 5.69, 3.96], [9.56, 0.61, 3.72], [8.21, 4.29, 1.37], [1.6, 10.15, 5.39], [1.71, 4.23, 4.32], [4.56, 9.22, 2.94], [3.26, 3.52, 0.52], [2.58, 6.04, 1.47], [4.88, 4.12, 9.57], [6.62, 10.4, 3.81], [8.51, 4.93, 5.35], [1.65, 6.1, 5.79], [4.2, 7.87, 0.86], [7.0, 0.72, 9.92], [4.63, 0.99, 3.5], [6.81, 8.48, 2.26], [1.27, 0.26, 7.83], [8.63, 2.56, 9.99], [4.46, 3.17, 4.83], [9.4, 8.01, 2.39], [8.28, 6.67, 0.75], [0.06, 9.18, 3.9], [6.28, 2.95, 0.68], [2.34, 7.3, 9.99], [1.08, 6.77, 3.45], [7.97, 7.57, 6.87], [6.16, 0.34, 1.49], [3.44, 1.01, 5.77], [8.94, 2.21, 5.77], [3.28, 9.64, 7.2], [9.37, 7.83, 9.12], [7.81, 1.09, 7.54], [7.74, 6.22, 3.3], [3.87, 7.02, 6.22], [5.48, 8.4, 7.63], [0.62, 1.63, 5.77], [1.26, 4.17, 1.93], [6.56, 2.78, 8.65], [8.04, 9.2, 0.29], [6.42, 7.58, 5.0], [3.85, 0.05, 1.06], [7.5, 9.49, 8.51], [4.65, 2.91, 7.32]], "Y": [[10.38, 4.77, 10.04], [1.9, 1.67, 3.11], [5.97, 5.5, 7.31], [7.25, 2.61, 3.45], [9.81, 9.75, 6.72], [1.83, 9.12, 1.79], [1.15, 1.48, 10.43], [2.49, 5.03, 8.31]]}}, "density": {"method": "The volume that VASP's r²SCAN gave after the learned potential's quench.", "known_error": "Against 31 measured amorphous metals it was 3% high on average, and its root-mean-square error in a change was 9%.", "g_per_cm3": 6.98}}